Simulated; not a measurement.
{"formula": "Ti3WMn2", "space_group": "P4/mmm", "property": "relaxed structure and formation energy", "method": {"name": "r²SCAN", "program": "dft", "known_error": "On magnetic metals in our tests, it missed measured formation enthalpies by 0.08 eV per atom and volumes by 2% on average. Its competing phases and elements may have used any of our builds. Put on one zero, their energies agreed within 0.13 meV per atom in nine of ten, but about one magnetic run in fifty ended in another state."}, "notes": ["A learned potential took the relaxation's first steps, and DFT finished it. No distortion of lower symmetry was looked for, except any that an order of spins or orbitals brings, so the crystal may be unstable against one.", "The values with spin–orbit coupling rest on a further run, with no atom moved and the spins started along c. All the others leave it out.", "The hull is built from a list of measured and predicted phases of these elements, in the same method. Most of those were relaxed by a learned potential and then loosely by DFT, which in a few left the potential's cell as it was.", "In our tests the cohesive energies of 22 transition metals missed by 0.4 eV per atom on average, and a compound carries its elements' errors in proportion.", "The states at the Fermi level are averaged over about 0.1 eV.", "A label such as Ti1 counts that element's sites, in the structure's order.", "The formation energy is relative to ω-Ti (lower in r²SCAN than its usual form), bcc W and antiferromagnetic δ-Mn (lower in r²SCAN than its usual form).", "Our list of phases has no other structure of this formula, so none was compared.", "r²SCAN can give a metal moments that are too large, or that the real one lacks, and can choose the wrong order.", "r²SCAN's large moments on Mn made several metals' volumes over 5% too large in our tests."], "values": {"formation_energy_eV_per_atom": -0.046, "energy_above_hull_meV_per_atom": 54, "cohesive_energy_eV_per_atom": 4.79, "band_gap_eV": 0.0, "states_at_fermi_level_per_eV_per_atom": 1.06, "unenhanced_sommerfeld_coefficient_mJ_per_K2_per_mol_of_atoms": 2.51, "density_g_per_cm3": 7.83, "volume_Å3_per_atom": 15.46, "magnetic_order": "antiferromagnetic", "kind_of_order_is_decided_in_this_method": true, "net_moment_μB_per_formula_unit": 0.0, "formation_energy_with_spin_orbit_eV_per_atom": -0.041, "band_gap_with_spin_orbit_eV": 0.0, "states_at_fermi_level_with_spin_orbit_per_eV_per_atom": 1.09, "dimensions_of_bonding": 3, "is_polar": false, "nearest_neighbours_Å": {"Ti–Mn": 2.67, "Ti–W": 2.72}, "neighbours": {"Ti1": "8 Mn at 2.67 Å and 6 Ti (2 at 3.03 and 4 at 3.20 Å)", "Ti2": "4 W at 2.72 Å, 4 Mn at 2.78 Å and 6 Ti (1 at 3.01, 1 at 3.03 and 4 at 3.20 Å)", "W": "8 Ti at 2.72 Å, 2 Mn at 3.12 Å and 4 W at 3.20 Å", "Mn": "8 Ti (4 at 2.67 and 4 at 2.78 Å), 5 Mn (1 at 2.85 and 4 at 3.20 Å) and 1 W at 3.12 Å"}, "lowest_mixture_of_other_formulas": [{"formula": "TiMn", "space_group": "Pm-3m", "share_of_atoms": 0.667, "formation_energy_eV_per_atom": -0.124, "structure_is_by_analogy": true}, {"formula": "TiW4", "space_group": "R-3m", "share_of_atoms": 0.208, "formation_energy_eV_per_atom": -0.085, "structure_is_from": "our own calculations"}, {"formula": "Ti", "share_of_atoms": 0.125}], "energy_above_that_mixture_meV_per_atom": 54}, "structure": {"cell": {"a": 3.197, "c": 9.078}, "sites": [["Ti", "1a", 0, 0, 0], ["Ti", "2g", 0, 0, 0.3341], ["W", "1d", 0.5, 0.5, 0.5], ["Mn", "2h", 0.5, 0.5, 0.1568]], "relaxed_in": "r²SCAN", "before_relaxation": {"source": "a calculated one from the Alexandria database", "space_group": "P4/mmm", "cell": {"a": 2.997, "c": 9.482}, "sites": [["Ti", "1a", 0, 0, 0], ["Ti", "2g", 0, 0, 0.3091], ["W", "1d", 0.5, 0.5, 0.5], ["Mn", "2h", 0.5, 0.5, 0.1599]]}}, "run_times": {"relaxation_and_ground_state": ["The learned potential PET-OMat, first guess at the structure, which DFT may not use (6 atoms): 9 s on 4 vCPUs (Intel Xeon).", "r²SCAN single point, 2 runs (6 atoms, spin-polarised): 12 s (384 k-points, light settings) and 17 s (128 k-points) on 4 vCPUs (AMD EPYC).", "r²SCAN relaxation, 4 runs (spin-polarised): from 12 s (6 atoms, 384 k-points, 4 steps) to 40 s (12 atoms, 192 k-points, 12 steps) on 16 vCPUs (AMD EPYC), summing to 87 s.", "r²SCAN single point, 15 runs (spin-polarised): from 6 s (6 atoms, 384 k-points, light settings) to 24 s (12 atoms, 192 k-points, light settings) on 4 vCPUs (AMD EPYC), summing to 3.9 min.", "r²SCAN single point (12 atoms, 484 k-points, spin-polarised): 15 s on 16 vCPUs (AMD EPYC).", "r²SCAN single point with band energies (12 atoms, 484 k-points, bands at 151 k-points, spin-polarised): 24 s on 16 vCPUs (AMD EPYC).", "r²SCAN single point with density of states (12 atoms, 98 k-points, 784-point k-mesh for the density of states, spin-polarised): 14 s on 16 vCPUs (AMD EPYC).", "r²SCAN+SOC single point with density of states (12 atoms, 98 k-points, 784-point k-mesh for the density of states): 45 s on 16 vCPUs (AMD EPYC).", "Together these used 68 vCPU-minutes."]}}